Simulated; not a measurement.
{"formula": "Zr4MnNi", "space_group": "I422", "property": "magnetic moments under pressure", "method": {"name": "r²SCAN, from cells of slightly less and more volume with the shape and atoms relaxed, at 0 K", "program": "dft", "known_error": "In our tests of r²SCAN on three strongly magnetic metals, the net moment's fall with pressure was within 12% of the measured one in two of them, but three times too small in YFe₂, and in 29 crystals whose d ln m/d ln V was 1 or more, another meta-GGA found no magnetic order in half, and typically differed by a factor of two in the rest."}, "notes": ["The remaining notes are on the crystal's structure and ground state.", "r²SCAN can give a metal moments that are too large, or that the real one lacks, and can choose the wrong order."], "caution": "Some of these results are doubtful; see the notes after them.", "values": {"log_moment_slope_with_log_volume": 1.96, "hydrostatic_bulk_modulus_GPa": 103}, "structure": {"cell": {"a": 6.61, "c": 5.274}, "sites": [["Zr", "8j", 0.3371, 0.8371, 0.25], ["Mn", "2a", 0, 0, 0], ["Ni", "2b", 0, 0, 0.5]], "relaxed_in": "r²SCAN", "starting_structure": "a calculated one from the Alexandria database"}, "ground_state": {"method": "r²SCAN", "program": "dft", "energy_above_hull_meV_per_atom": 52, "magnetic_order": "antiferromagnetic"}, "notes_on_the_results": {"notes": ["With 2% less and more volume (steps of 0.02 in ln V), and the shape and atoms relaxed, in the same magnetic order, the pressure changes by +2.13 and −1.97 GPa, which is a bulk modulus of 103 GPa. Each 1% of volume changes a by 0.29% and c by 0.41%.", "The integral of the spin density's size, which is 0.83 μB per atom, changes by −3.87% when squeezed and by +3.98% when stretched, so d ln m/d ln V is 1.96.", "In this method a strain lowers the structure's energy, so it is mechanically unstable, and these results are for it with its symmetry kept.", "The remaining notes are on the crystal's structure and ground state.", "In its magnetic order, a distortion strains the crystal by up to 1.8% and shifts atoms by up to 0.03 Å, which is averaged out in the structure that is given."]}, "run_times": {"this_property": ["r²SCAN relaxation in a fixed cell, 6 runs (12 atoms, 384 k-points, spin-polarised): from 60 s (2 steps) to 2.8 min (4 steps) on 16 vCPUs (Intel Xeon), summing to 11 min."]}}